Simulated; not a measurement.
{"material": "amorphous Ge₂₇As₆Se₄₀Te₂₇", "family": "selector and phase-change alloys", "design": {"base": "Se", "second": "As", "second_percent": 6, "third": "Ge", "third_percent": 27, "fourth": "Te", "fourth_percent": 27}, "nominal_atomic_percent": {"As": 6.0, "Ge": 27.0, "Se": 40.0, "Te": 27.0}, "method": "One cell of this glass, which learned potentials quenched from the melt and DFT then relaxed. One cell's values scatter about the glass's. The melts were cooled under a load, which was chosen to bring six trial glasses near their measured densities. So fast a quench leaves more disorder than a real glass has, and the composition may really crystallise or unmix. VASP then calculated the cells in r²SCAN+rVV10 at one k-point, without spin. A cell counts as relaxed if no force is over 0.15 eV/Å. A learned potential proposes how the ions follow a strain or a field, and directions in which it slides are pinned. That can leave one cell's modulus a fifth too high. The moduli are Voigt's averages, an upper bound. Neighbours are counted within 0.4 Å of the sum of their covalent radii but not across four-membered rings, and their means are over the atoms. The mean bond length averages each kind of bond's median. The formation energy is from the elements' crystals and molecules, whose runs had their own cutoff and k-meshes, with no correction. The electrons' responses are plain r²SCAN's. The spectrum is of independent electrons on a finer mesh, with the empty bands raised by HSE06's shift. Tauc's line is fitted where α is 100,000 to 400,000 per cm. The index is at 1550 nm, from that spectrum alone. The index leaves out the defects' absorption, below the Tauc gap or under 0.25 eV in r²SCAN. A nearly gapless cell's index can be a fifth from the others'.", "check_against_measurements": {"summary": "Against measurements on chalcogenide films and glasses, this method's mean error, and its root-mean-square error in a change, were: density 3% low and 4% (32 cases, and 1 with no value); Young's modulus 14% low and 20% (32 cases); index 7% high and 11% (18 cases); dielectric constant κ 4% high and 24% (8 cases, and 2 with no value); Tauc gap 22% low and 29% (27 cases). Over amorphous materials of all sorts, they were 1% high and 2% for 50 bond lengths, and 1% high and 13% for 53 coordination numbers. Between like materials the Tauc gap did no better than predicting no change. There were too few cases to judge dielectric constant κ. No formation energy or thermal conductivity was compared.", "properties": {"density": {"bar": "met", "least_change_taken_as_resolved": "10%"}, "Young's modulus": {"bar": "missed, with an error in a change of 20%, against a bar of 13% and 44% for predicting no change", "least_change_taken_as_resolved": "22%"}, "refractive index": {"bar": "missed, with an error in a change of 11%, against a bar of 3.5% and 22% for predicting no change", "least_change_taken_as_resolved": "13%"}, "mean bond length": {"bar": "missed, with an error in a change of 2.7% among films, against a bar of 2% and 22% for predicting no change", "least_change_taken_as_resolved": "4%"}, "mean coordination number": {"bar": "missed, with an error in a change of 13% (15% among films), against a bar of 10% and 69% for predicting no change", "least_change_taken_as_resolved": "17%"}}, "failed": {"Tauc gap, between like materials": "an error in a change of 29%, against a bar of 9% and 24% for predicting no change"}}, "atoms_in_the_cell": {"As": 6, "Ge": 27, "Se": 40, "Te": 27}, "density_g_per_cm3": 4.752, "youngs_modulus_gpa": 18.168, "mean_coordination": 2.62, "mean_bond_length_angstrom": 2.498, "formation_energy_ev_per_atom": -0.079, "static_dielectric_constant": 13.371, "refractive_index": 3.155, "tauc_gap_ev": 0.954, "bulk_modulus_gpa": 14.919, "shear_modulus_gpa": 7.004, "electronic_dielectric_constant": 9.243, "hse06_gap_between_levels_at_gamma_ev": 1.142, "failures": [], "structure_from_the_learned_potential": {"cubic_cell_side_angstrom": 14.625, "positions_angstrom": {"As": [[2.671, 9.646, 14.541], [7.592, 10.569, 12.071], [8.974, 9.103, 13.73], [5.387, 12.546, 5.565], [10.16, 11.921, 7.158], [1.218, 12.184, 13.991]], "Ge": [[1.014, 3.3, 11.07], [12.039, 10.501, 6.349], [12.119, 13.589, 4.626], [0.595, 3.852, 2.911], [10.955, 14.379, 1.136], [9.391, 6.413, 2.281], [13.34, 7.922, 7.443], [6.846, 7.057, 4.499], [8.672, 2.574, 0.006], [13.129, 6.367, 10.649], [8.076, 12.077, 0.777], [5.11, 14.558, 0.822], [2.97, 0.097, 12.726], [1.742, 6.991, 9.29], [9.499, 8.475, 10.091], [2.972, 12.629, 9.654], [5.878, 3.175, 13.295], [3.78, 9.822, 10.909], [10.822, 13.533, 11.943], [11.941, 4.444, 0.996], [7.243, 3.705, 6.592], [6.085, 1.427, 6.599], [7.446, 6.081, 11.777], [3.341, 6.186, 3.47], [3.151, 2.9, 5.167], [11.645, 13.729, 8.15], [8.692, 5.594, 8.461]], "Se": [[6.391, 12.863, 2.174], [3.083, 0.273, 10.358], [0.684, 14.477, 13.385], [12.808, 9.964, 8.567], [10.455, 3.896, 13.825], [8.116, 12.739, 13.095], [12.926, 0.243, 6.458], [9.049, 7.806, 4.319], [9.618, 7.71, 7.863], [12.778, 5.802, 8.379], [0.293, 7.906, 10.924], [5.374, 4.947, 11.801], [9.079, 1.09, 1.789], [0.878, 2.315, 4.715], [12.203, 8.285, 5.402], [6.83, 3.926, 0.715], [4.599, 2.212, 3.277], [6.358, 5.331, 8.081], [7.121, 7.989, 10.434], [7.628, 9.763, 0.966], [12.767, 0.138, 2.687], [2.778, 4.34, 2.048], [3.947, 7.783, 9.648], [6.409, 0.995, 4.273], [14.163, 5.874, 3.643], [9.579, 3.993, 6.982], [1.702, 11.015, 10.929], [7.603, 1.666, 12.672], [10.335, 12.123, 1.518], [9.251, 10.848, 10.301], [13.594, 4.465, 11.956], [11.809, 0.38, 13.677], [10.982, 4.61, 3.1], [1.925, 4.639, 9.157], [9.127, 4.776, 10.653], [5.098, 11.539, 9.876], [7.939, 6.917, 13.952], [4.301, 13.025, 13.643], [3.771, 1.698, 7.082], [13.3, 11.531, 4.633]], "Te": [[6.876, 4.487, 4.153], [5.314, 7.43, 2.319], [11.607, 2.559, 10.266], [1.838, 12.835, 7.316], [5.816, 8.425, 6.467], [12.119, 11.144, 12.225], [9.822, 0.735, 9.034], [2.029, 7.169, 0.284], [13.477, 11.173, 14.607], [13.304, 13.528, 10.294], [11.26, 8.301, 1.58], [11.201, 7.577, 11.937], [14.028, 2.855, 0.837], [1.239, 8.142, 6.992], [9.57, 13.27, 5.056], [3.475, 10.897, 6.321], [3.27, 5.386, 5.898], [3.505, 10.228, 2.366], [7.074, 10.578, 5.175], [1.46, 12.236, 2.086], [3.401, 2.469, 13.701], [1.217, 7.744, 2.979], [4.774, 9.015, 13.177], [6.539, 13.74, 7.728], [2.98, 14.582, 2.549], [12.88, 6.735, 0.08], [14.034, 1.639, 9.334]]}}, "structure_relaxed_by_dft": {"cubic_cell_side_angstrom": 14.659, "positions_angstrom": {"As": [[2.549, 9.703, 14.437], [7.538, 10.686, 12.146], [9.007, 9.227, 13.735], [5.345, 12.488, 5.521], [10.262, 11.822, 7.221], [1.108, 12.288, 13.899]], "Ge": [[0.916, 3.096, 11.162], [12.139, 10.433, 6.375], [12.198, 13.493, 4.63], [0.605, 3.907, 2.899], [10.976, 14.456, 1.226], [9.542, 6.377, 2.226], [13.313, 7.847, 7.605], [6.943, 7.009, 4.447], [8.759, 2.613, 0.04], [13.2, 6.28, 10.887], [8.093, 12.2, 0.84], [5.139, 0.045, 0.764], [3.006, 0.109, 12.675], [1.747, 6.822, 9.385], [9.521, 8.637, 10.244], [2.936, 12.586, 9.58], [5.988, 3.232, 13.271], [3.738, 9.755, 10.781], [10.591, 13.62, 12.012], [12.042, 4.425, 0.987], [7.35, 3.706, 6.669], [6.114, 1.451, 6.64], [7.394, 6.286, 11.822], [3.406, 6.24, 3.463], [3.139, 2.917, 5.181], [11.742, 13.639, 8.165], [8.715, 5.737, 8.563]], "Se": [[6.318, 12.948, 2.142], [3.053, 0.201, 10.291], [0.705, 14.613, 13.352], [12.875, 9.951, 8.64], [10.498, 4.008, 13.887], [8.212, 12.88, 13.194], [13.094, 0.04, 6.466], [9.112, 7.841, 4.207], [9.552, 7.856, 7.947], [12.709, 5.771, 8.627], [0.39, 7.769, 11.081], [5.381, 5.031, 11.856], [9.082, 1.142, 1.855], [0.842, 2.417, 4.764], [12.223, 8.19, 5.53], [6.883, 3.951, 0.696], [4.599, 2.256, 3.291], [6.39, 5.326, 8.124], [7.059, 8.219, 10.523], [7.644, 9.882, 0.939], [12.792, 0.176, 2.776], [2.794, 4.396, 2.046], [3.958, 7.692, 9.548], [6.304, 0.937, 4.323], [14.179, 5.962, 3.455], [9.653, 4.082, 7.158], [1.661, 10.935, 10.813], [7.774, 1.763, 12.673], [10.329, 12.216, 1.655], [9.027, 11.053, 10.263], [13.623, 4.321, 12.118], [11.647, 0.42, 13.739], [11.151, 4.582, 3.12], [1.999, 4.476, 9.378], [9.141, 5.022, 10.792], [5.064, 11.497, 9.811], [7.945, 7.041, 14.0], [4.317, 13.107, 13.652], [3.795, 1.78, 7.134], [13.335, 11.396, 4.56]], "Te": [[7.091, 4.42, 4.172], [5.39, 7.43, 2.293], [11.427, 2.401, 10.33], [1.809, 12.777, 7.237], [5.876, 8.311, 6.463], [11.987, 11.265, 12.178], [9.882, 0.756, 8.688], [2.113, 7.207, 0.267], [13.404, 11.383, 14.551], [13.356, 13.626, 10.31], [11.386, 8.336, 1.661], [11.416, 7.54, 12.294], [14.092, 2.8, 0.854], [1.155, 7.89, 7.074], [9.653, 13.221, 5.147], [3.48, 10.808, 6.317], [3.549, 5.382, 5.862], [3.459, 10.329, 2.188], [7.096, 10.55, 5.244], [1.419, 12.329, 1.982], [3.488, 2.512, 13.561], [1.287, 7.846, 2.95], [4.598, 8.874, 13.087], [6.54, 13.718, 7.645], [2.966, 0.037, 2.519], [12.973, 6.799, 0.056], [13.883, 1.684, 9.296]]}}, "run_times": ["melt and quench on a learned NEP in LAMMPS, and an anneal on PET-MAD-S 1.6, 6 runs (100 atoms): 1,084 to 1,138 s each on 4 vCPUs (AMD EPYC).", "r²SCAN+rVV10 relaxation in VASP, 6 runs (100 atoms): 675 to 2,624 s each on 16 vCPUs (AMD EPYC).", "r²SCAN response to a field in VASP, 3 runs (100 atoms): 2,309 to 3,761 s each on 16 vCPUs (AMD EPYC).", "r²SCAN+rVV10 force constants in VASP, 3 runs (100 atoms): 563 to 852 s each on 16 vCPUs (AMD EPYC).", "r²SCAN+rVV10 elastic constants in VASP, 6 runs (100 atoms): 961 to 1,657 s each on 16 vCPUs (AMD EPYC, Intel Xeon).", "HSE06 levels in VASP, 4 runs (100 atoms): 180 to 243 s each on 16 vCPUs (AMD EPYC).", "r²SCAN optical spectrum in VASP, 4 runs (100 atoms): 615 to 1,044 s each on 16 vCPUs (AMD EPYC).", "r²SCAN response to a field in VASP, with no result: 7,709 s on 16 vCPUs (AMD EPYC)."]}